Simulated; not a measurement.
{"formula": "TeSeO4", "space_group": "Cc", "property": "point defect", "of": {"defect": "Fe on Te's site"}, "method": {"name": "r²SCAN supercell at one k-point, searched from several starting structures in PBEsol, corrected for its size, and set against HSE06's band edges", "program": "VASP 6.6.1, with our DFT code for the band edges and the permittivity, and pydefect 0.10.1 for the correction", "known_error": "Twenty-nine levels of Ti to Cu, nearly all in tetrahedral semiconductors, were 0.2 eV from measured ones on average, but both in gaps of over 3.5 eV were 0.8 too high; formation energies were 0.5 eV off for Schottky and Frenkel pairs, nearly all in halides, and a like calculation of neutral oxygen vacancies was 0.8 eV off."}, "notes": ["The band edges are HSE06's, by our DFT code, 4.2 eV apart. Aligned by the mean electrostatic potential, HSE06's valence-band top lies 0.49 eV below r²SCAN's, and its conduction-band bottom 0.32 eV above r²SCAN's, whose gap is 3.39 eV with the supercell's settings. These values leave out spin–orbit coupling, which narrows the ground state's gap by 0.13 eV. Unless it is said below, a deep level stays put while those edges move, so its depth changes by that edge's shift.", "Only the nearest neighbours are listed, so longer bonds may be left out.", "The remaining notes are on the crystal's structure and ground state.", "The gap in r²SCAN is typically 20 to 30% too narrow, by our tests.", "With spin–orbit coupling a gap in r²SCAN is usually too narrow, so it needn't be nearer the real one than the gap without."], "caution": "Some of these results are doubtful; see the notes after them.", "values": {"stable_charges": null, "transition_levels": null, "formation_energy_with_fermi_level_at_valence_band_top_eV": null, "formation_energy_with_fermi_level_in_mid_gap_eV": null}, "structure": {"cell": {"a": 8.078, "b": 12.558, "c": 4.462, "beta": 123.4}, "sites": [["Te", "4a", 0, 0.1107, 0], ["Se", "4a", 0.0014, 0.3777, 0.2583], ["O", "4a", 0.1881, 0.3902, 0.1809], ["O", "4a", 0.3146, 0.1068, 0.3123], ["O", "4a", 0.498, 0.4528, 0.885], ["O", "4a", 0.4988, 0.2544, 0.8238]], "relaxed_in": "r²SCAN", "starting_structure": "a measured one from the Crystallography Open Database"}, "ground_state": {"method": "r²SCAN", "program": "our DFT code", "energy_above_hull_meV_per_atom": 0, "magnetic_order": "none"}, "notes_on_the_results": {"notes": ["Charges from +2 to −4 were calculated, in a supercell of 60 atoms whose images lie 9.8 Å apart. There, at one mean-value k-point, away from Γ, VASP relaxed 32 defect structures with PBEsol, and then, with r²SCAN, the best at each charge that the defect held. A relaxation stops, often at its first step in the second functional, once it is predicted to gain under 4 meV more in the first or 8 meV in the second, and that gain is counted. One that runs out of steps may have up to 50 meV left. The size correction (after Kumagai and Oba) uses a static permittivity taken as 7 to 165 by axis. In our DFT code's perturbation theory with r²SCAN a polar vibration is too near zero in frequency to fix the permittivity, and that vibration is taken as real and very soft. Of two sites it is on the one that is lowest at a charge of −2, by 0.01 eV in PBEsol. Its other charges were started only there, and on another site its levels may differ.", "The defect's levels aren't settled, since at a charge of −4 the whole cell rearranged. Started from the same rearrangement, the perfect supercell gains nothing that matters in PBEsol, so the rearrangement is the defect's own, and reaches too far for this cell.", "The study goes on without counting those runs of the defect, so none of the numbers below is settled. That leaves no calculated state at a charge of −4, though one there may be stable. It may lie far lower, so any formation energy below may be far too high, and any charge beyond those that were calculated is a guess. As the Fermi level rises through the gap, the defect's charge goes from +1 to 0, then −1, then −2, then −3. (+1/0) lies 0.57 eV above the valence-band top and 3.62 eV below the conduction-band bottom. (0/−1) lies 0.73 eV above the valence-band top and 3.47 eV below the conduction-band bottom. (−1/−2) lies 2.80 eV above the valence-band top and 1.39 eV below the conduction-band bottom. (−2/−3) lies 2.98 eV above the valence-band top and 1.21 eV below the conduction-band bottom.", "At a charge of −2, with four unpaired electrons and 93% of the atoms' spin on one Fe, it has 5 O at 2.02 to 2.10 Å, where Te had 5 O at 1.90 to 2.23 Å. At a charge of −3, with five unpaired electrons and 83% of the atoms' spin on one Fe, it has 5 O at 1.96 to 2.05 Å, where Te had 5 O at 1.90 to 2.23 Å, and lies 0.3 Å off the site, and one Se atom has moved 0.8 Å towards the defect's site. At a charge of −1, with five unpaired electrons and 85% of the atoms' spin on one Fe, it has 5 O at 1.85 to 2.01 Å, where Te had 5 O at 1.90 to 2.23 Å. At a charge of 0, with four unpaired electrons and 86% of the atoms' spin on one Fe, it has 5 O at 1.85 to 1.91 Å, where Te had 5 O at 1.90 to 2.23 Å. At a charge of +1, with three unpaired electrons and 78% of the atoms' spin on one Fe, it has 5 O at 1.69 to 1.91 Å, where Te had 5 O at 1.90 to 2.23 Å, and lies 0.3 Å off the site.", "Formation energy, not settled: 0.57 eV with the Fermi level in mid-gap (1.37 eV at the valence-band top and −4.12 eV at the conduction-band bottom), under the conditions of growth that favour the defect most, with chemical potentials, counted from the elements at 0 K, of −2.75 eV for Fe and −0.99 eV for Te, in equilibrium with O₂ gas at 1000 K and 1 bar, solid Te₃SeO₈ from the Materials Project and solid Fe₂(SeO₃)₃. Where the energy is below zero, the defect would form until it had moved the Fermi level.", "At a charge of −2 the defect can capture a hole from the valence-band top, which frees 2.80 eV. Its luminescence isn't settled, since its levels aren't, so these numbers are only for information. The atoms then move, by 3.3 amu^½ Å in mass-weighted distance, and give 0.89 eV to phonons, so the emission peaks at 1.91 eV. Of that relaxation, 0.36 eV is the correction for the cell's size, mostly for the ions' polarisation beyond it. The motion and its forces are only those within the cell. By the forces that set off that motion, the phonons' mean energy is 67 meV, and so the Huang–Rhys factor is 13. That makes the band 0.57 eV wide at half its height in the cold, and 0.62 eV at 300 K. The two states' parabolas cross 1.0 eV up, which is the classical barrier to capture without light. Any error in HSE06's gap passes into these energies.", "At a charge of +2 and −4 at least one starting structure didn't settle, or rearranged the whole cell, and is left out. Where Fe has a partly filled d or f shell, its levels are less sure, since r²SCAN misplaces such a shell.", "These further numbers aren't settled. A state at a charge of +2 isn't counted, since a carrier is too loosely held for this method to be trusted on its energy. A state at a charge of −4 isn't counted, since the whole cell rearranged. If they are counted, then by r²SCAN's own states, at +2, +1, 0, −1, −2, −3 and −4, (+2/+1) lies 0.04 eV above the valence-band top, and the uncounted state at a charge of −4 misses being stable by 0.15 eV. A carrier in a wide orbital is counted from its band edge there, and moves with it from r²SCAN to HSE06. The energy of so spread a hole depends on the cell. At its one k-point, the perfect crystal's highest filled level lies 0.00 eV below the valence-band top.", "The remaining notes are on the crystal's structure and ground state.", "The crystal's structure is within 0.1 Å of space group Ima2.", "The crystal's relaxation began in space group P1 with 12 atoms in the primitive cell, and ended within 0.03 Å of the higher symmetry of space group Cc."]}, "run_times": {"this_property": ["Our DFT code, r²SCAN single point (12 atoms, 45 k-points): 9 s on 4 vCPUs (AMD EPYC).", "Our DFT code, r²SCAN single point (12 atoms, 210 k-points): 10 s on 16 vCPUs (AMD EPYC).", "Our DFT code, HSE06 single point with band energies (12 atoms, 45 k-points, bands at 6 k-points): 77 s on 16 vCPUs (AMD EPYC).", "Our DFT code, r²SCAN single point with band energies (12 atoms, 112 k-points, bands at 4 k-points): 23 s on 4 vCPUs (AMD EPYC).", "Our DFT code, r²SCAN DFPT Γ-point phonons, permittivity and Born charges with their ground state (12 atoms, 45 k-points, 256-point k-mesh for the density and further k-points of its own for the field's response): 62 s on 16 vCPUs (AMD EPYC).", "Our DFT code, r²SCAN DFPT Γ-point phonons with their ground state (12 atoms, 200 k-points): 77 s on 16 vCPUs (AMD EPYC).", "pydefect, finite-size charge corrections, 35 runs: 2 to 3 s each on 4 vCPUs, summing to 98 s.", "Its runs, timed or not, include those on the perfect crystal, and any on an element, but not those behind its hull of competing phases."]}}